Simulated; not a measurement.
{"formula": "NaErP4O12", "space_group": "P2_1/c", "property": "relaxed structure and formation energy", "method": {"name": "r²SCAN", "program": "our DFT code", "known_error": "On compounds of trivalent lanthanides with 4f in the core in our tests, it missed measured volumes by 1.5% and five formation enthalpies by 0.1 eV per atom on average. Its competing phases and elements may have used any of our builds. Put on one zero, their energies agreed within 0.13 meV per atom in nine of ten, but about one magnetic run in fifty ended in another state."}, "notes": ["A learned potential took the relaxation's first steps, and DFT finished it. No distortion of lower symmetry was looked for, except any that an order of spins or orbitals brings, so the crystal may be unstable against one.", "The hull is built from a list of measured and predicted phases of these elements, in the same method. Most of those were relaxed by a learned potential and then loosely by DFT, which in a few left the potential's cell as it was.", "A label such as P1 counts that element's sites, in the structure's order.", "The formation energy is relative to bcc Na, hcp Er (taken without spin, though weak 5d moments would lower that metal by about 20 meV per atom in r²SCAN with 4f frozen), black P (measured enthalpies usually start from red P or else from white P, which lies higher) and O₂ molecules.", "Our list of phases has no other structure of this formula, so none was compared.", "Er is calculated as trivalent, with its 4f electrons held in the core, so their moment and levels are left out. Its PAW file is pslibrary's, regenerated with an added f projector that was set by agreement with VASP.", "Holding 4f in the core leaves false steps in formation energy from one lanthanide to the next. In our tests against measurement, and relative to La₂O₃, the sesquioxides in plain r²SCAN are bound too weakly by 0.4 eV for each Pr, 0.25 for Nd and 0.1 for Sm, and too strongly by up to 0.1 for Tb to Er and 0.2 for Tm. Gd's and Lu's, with 4f in the valence, are 0.15 and 0.2 too weak on that scale. The steps are smaller in alloys. The energy above the hull mostly cancels these steps. A frozen 4f shell overstates the lanthanides' contraction. In our r²SCAN tests against measured cells, insulators' volumes were typically 2% too large with Pr or Nd and 1 to 2% too small with Dy to Tm, against 0.5% too large with Y, La or Lu.", "The gap in r²SCAN is usually too narrow, but the 4f levels that are left out, above all Pr's and Tb's, can really lie inside a wide gap, and make the real one narrower still."], "structure": {"cell": {"a": 7.144, "b": 12.98, "c": 11.925, "beta": 126.06}, "sites": [["Na", "4e", 0.0607, 0.2233, 0.0613], ["Er", "4e", 0.4636, 0.2193, 0.9767], ["P", "4e", 0.0053, 0.6037, 0.2557], ["P", "4e", 0.1111, 0.6155, 0.7367], ["P", "4e", 0.3461, 0.629, 0.1974], ["P", "4e", 0.4347, 0.0919, 0.7025], ["O", "4e", 0.0735, 0.5124, 0.7918], ["O", "4e", 0.0935, 0.6281, 0.1632], ["O", "4e", 0.1028, 0.1499, 0.8973], ["O", "4e", 0.1938, 0.6115, 0.4075], ["O", "4e", 0.2064, 0.1676, 0.2979], ["O", "4e", 0.2233, 0.689, 0.8545], ["O", "4e", 0.2892, 0.5811, 0.7039], ["O", "4e", 0.3351, 0.7124, 0.1079], ["O", "4e", 0.3483, 0.164, 0.5844], ["O", "4e", 0.354, 0.5211, 0.1359], ["O", "4e", 0.367, 0.1118, 0.7973], ["O", "4e", 0.476, 0.1326, 0.15]], "relaxed_in": "r²SCAN", "before_relaxation": {"source": "a calculated one from the Materials Project", "space_group": "P2_1/c", "cell": {"a": 7.251, "b": 13.201, "c": 12.11, "beta": 126.26}, "sites": [["Na", "4e", 0.0609, 0.2235, 0.0605], ["Er", "4e", 0.4668, 0.2221, 0.9783], ["P", "4e", 0.0047, 0.604, 0.2552], ["P", "4e", 0.1089, 0.615, 0.7355], ["P", "4e", 0.3455, 0.6272, 0.1988], ["P", "4e", 0.4403, 0.0933, 0.7071], ["O", "4e", 0.0695, 0.512, 0.7879], ["O", "4e", 0.0924, 0.626, 0.1628], ["O", "4e", 0.1045, 0.1507, 0.8968], ["O", "4e", 0.1911, 0.615, 0.4061], ["O", "4e", 0.2083, 0.1664, 0.3015], ["O", "4e", 0.2237, 0.6859, 0.8549], ["O", "4e", 0.2843, 0.5818, 0.7011], ["O", "4e", 0.333, 0.7074, 0.1068], ["O", "4e", 0.3512, 0.1637, 0.5882], ["O", "4e", 0.3575, 0.5189, 0.142], ["O", "4e", 0.3783, 0.1147, 0.8031], ["O", "4e", 0.4791, 0.1342, 0.1492]]}}, "values": {"formation_energy_eV_per_atom": -2.657, "energy_above_hull_meV_per_atom": 0, "band_gap_eV": 6.51, "gap_is_direct": true, "least_direct_gap_eV": 6.51, "density_g_per_cm3": 3.76, "volume_Å3_per_atom": 12.42, "magnetic_order_without_4f_moments": "none", "dimensions_of_bonding": 3, "is_polar": false, "nearest_neighbours_Å": {"P–O": 1.48, "Er–O": 2.27, "Na–O": 2.35}, "neighbours": {"Na": "10 O at 2.35 to 3.22 Å [1 more O at 3.76 Å]", "Er": "8 O at 2.27 to 2.42 Å", "P1, P2, P3 and P4": "4 O at 1.48 to 1.61 Å", "O1, O7 and O10": "2 P at 1.58 to 1.61 Å (129 to 140° apart)", "O2": "2 P at 1.59 and 1.60 Å (132° apart) and 1 Na at 2.94 Å", "O3, O4, O5, O8 and O9": "1 P at 1.49 to 1.50 Å, 1 Er at 2.34 to 2.42 Å and 1 Na at 2.35 to 2.52 Å", "O6 and O11": "1 P at 1.48 to 1.49 Å, 1 Er at 2.27 to 2.29 Å and 1 Na at 2.97 to 3.17 Å", "O12": "1 P at 1.49 Å, 1 Er at 2.31 Å and 1 Na at 2.76 Å"}, "shortest_distances_of_other_pairs_Å": {"Na–P": 2.93, "Na–Er": 3.57}, "lowest_mixture_of_other_formulas": [{"formula": "ErP3O9", "space_group": "P2_1/m", "share_of_atoms": 0.722, "formation_energy_eV_per_atom": -2.748, "structure_is_from": "the Materials Project"}, {"formula": "NaPO3", "space_group": "P-1", "share_of_atoms": 0.278, "formation_energy_eV_per_atom": -2.407, "structure_is_from": "the Materials Project"}], "energy_above_that_mixture_meV_per_atom": -4}, "notes_on_the_results": {"notes": ["Through its 10 O, Na shares faces with 2 Er, edges with 1 Er and 4 P, and corners with 4 P. Through its 8 O, Er shares faces with 2 Na, an edge with 1 Na, and corners with 8 P. Through its 4 O, each P shares an edge with 1 Na, and corners with 1 Na, 2 Er and 2 P (P–O–P 129 to 140°).", "The relaxed crystal is itself among the listed phases, one from the Materials Project, and the Materials Project or the COD lists a sample in its space group.", "No moments survive from a start with parallel spins.", "The band gap is direct, at Γ. The valence bands are as high at a point near k = (0.25, 0, −0.25), to within 0.01 eV. Here k is in the reciprocal axes of the conventional cell."]}, "run_times": {"relaxation_and_ground_state": ["The learned potential PET-OMat, first guess at the structure, which DFT may not use (72 atoms): 19 s on 4 vCPUs (AMD EPYC).", "Our DFT code, r²SCAN single point, 2 runs (72 atoms): 21 s (12 k-points, spin-polarised) and 24 s (48 k-points) on 16 vCPUs (AMD EPYC).", "Our DFT code, r²SCAN relaxation (72 atoms, 12 k-points, 7 steps): 31 s on 16 vCPUs (AMD EPYC).", "Our DFT code, r²SCAN single point with band energies, 3 runs (72 atoms, 12 k-points): from 18 s (bands at 10 k-points) to 45 s (bands at 57 k-points) on 16 vCPUs (AMD EPYC), summing to 89 s.", "Together these used 45 vCPU-minutes."]}}